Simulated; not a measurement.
{"film": "TiSi2", "face": "C54-TiSi₂(131)", "precursor": "TiCl4", "co_reactants": ["SiCl4", "H2"], "about": "A calculated cycle of thermal atomic layer deposition (ALD), in growth on one face of the film itself, so it says nothing of nucleation on another material. Its values are calculated, and use a measurement only where they say so. The precursor and the process may never have been tried, and volatility wasn't calculated. * marks an adsorbed species, (g) a gas and (s) a solid. Formulas show which atoms are joined, and no multiple bonds.", "caveat": "In rev-vdW-DF2's tests of this slab with Cl, CO and an adatom, a finer k-mesh than the energies' moved an energy of adsorption by up to 0.01 eV (0.8%), a wider cell (where the site was the same) by 0.008 eV (0.5%), and more held layers by 0.01 eV (0.7%), where the percentages are of those energies' mean size. By rev-vdW-DF2's static energies this ending would take up more Si even at the film's Si-poor limit, so a lone fragment here binds to a face that would probably be partly covered. The film is taken to be this form of the crystal, though it may grow in another, or be amorphous.", "series": ["Thermal ALD on C54-TiSi₂(131) with SiCl4 and then H2, in which the metal's precursor changes", "Thermal ALD on C54-TiSi₂(131) from TiCl4, in which the co-reactant changes", "Thermal ALD from TiCl4 and SiCl4 and then H2, in which the film or its face changes"], "conditions": "TiCl4 at 10 Pa for 2 s, then SiCl4 at 100 Pa for 10 s, then H2 at 100 Pa for 10 s, each followed by 5 s in vacuum.", "method": {"slab": "The slab was cut from the crystal at rev-vdW-DF2's lattice (a = 4.805, b = 8.267, c = 8.541 Å), and is 7.5 Å thick, with its lowest 50% of atoms held and Si and Ti outermost. In rev-vdW-DF2 its surface energy is 10% above that of the lowest face that was tried, (111), at chemical potentials midway between those of the film's equilibria with its two neighbouring solids.", "dft": "Plane-wave PAW DFT in our DFT code. Each adsorbed fragment and each step was calculated alone on a slab about 11 to 14 Å wide. Learned potentials proposed poses and paths, and rev-vdW-DF2 gave the structures and the adsorbates' harmonic vibrations. r²SCAN+rVV10, optB88-vdW and RPBE are single points on those. optB88-vdW is close kin to rev-vdW-DF2, so their agreement shows little. RPBE has no dispersion, and can leave a molecule unbound on those structures, which acts as a false barrier to its landing, so its kinetics means little for bulky precursors.", "network": "The steps were listed by rule: the loss of each ligand, the scissions of small fragments, chosen transfers of H and of ligands, and the ways to volatile products. A step outside that list may be faster. A metal complex or silane that any of our cycles doses is taken only in the pose in which it lands, even where a step makes it on the face. Some have a form that is lower by 0.2 to about 2 eV, so such a step can be far too slow.", "rates": "Harmonic transition-state theory, on the adsorbates' own modes less a saddle's lowest, with those under 50 cm⁻¹ raised to that, and ideal gases with their full entropy. There's no tunnelling, and equivalent paths count once. Diffusion and a molecule's landing in its adsorbed state are assumed to have no barrier. An atom joins or leaves a solid, with no barrier, as a bare adatom. On a flat face a lone one usually lies well above the solid, so the last ligand may leave more easily at a real step or island. A metal atom can also do so with one of the face's O, as at a kink, and in a further run with one halogen. Either can give etching, which may or may not be real. Where DFT's layers of a compound film's own elements, or of Al or Zn, gather into islands, atoms also pass straight between those and the solids, which can speed etching as well as growth, though a step's values are a lone adatom's. Other atoms first have to leave theirs.", "simulation": "Our own mean-field rate equations, with 15 sites a nm² and nothing fitted to measurements, ran from the clean face for up to 100 cycles. Residues can go on building up for thousands, so even a growth that isn't marked as still changing may later fall, or stop. By-products never return, one with a metal, Si or B but no C or H leaves no faster than its vapour pressure in that functional allows (where it isn't also a reactant, and the calculated solids and 100 Pa of O2 can make it up; RPBE's is often many powers of ten above the others', and can give false etching), and the face keeps its structure. In a cycle, residues stay on top and block the face, and a solid that their chemical potentials favour is only noted. The precursor was also run by itself, on the steps that all its cycles on this face share, and once more with its metal's carbides, nitrides, oxides and phosphides free to grow and one atomic layer of the film within reach. Any carbon of its own can also become graphite, with no barrier, in a third such run, and in no other. In those three its own O, and its N except on a nitride, are crowded as its other fragments are. No other solid has a surface of its own, so the model can miss the growth of an oxide that ends a real window. The cycles ended sooner only where they repeated exactly, or were very slow to integrate. Any others are marked as still changing if their deposit varied by over 5% plus 0.005 atoms a nm² in the last 30, unless they swing. A swing's mean can depend on the time steps. The metal and each calculated compound of the film's two elements can grow, with no barrier to nucleation or to mixing, though a bare metal atom reaches a compound only through its pure solid, and one atomic layer of the earlier film can react in each cycle, or in the whole of a reactant's run by itself. Many windows rest on that depth. Si or B that nothing takes up stays adsorbed, so its dose limits itself by assumption. Bare foreign adatoms that are under 1e-20 a site name no solid, unless the face also holds islands of them, or bare carbon chains.", "crowding": "A fragment's binding weakens as in DFT's layers of it, or of one with the same two or more atoms other than H, and steeply beyond the densest, which a small cell can make too sharp for a large ligand. Any other, and NH3, is raised by the layer's spreading pressure times its van der Waals footprint, and if it's volatile by at most its binding. Any attraction in DFT's layers is left out, unless single atoms gather into islands. A gas with a calculated vapour pressure counts as volatile above 1e-4 Pa, a sharp switch that can itself start or stop the growth. Only this cycle's own layers lend their curves, so another cycle on this face may crowd the same fragment differently. A molecule that may lie on top of the layer takes almost no room, so one that evaporates slowly can pile up past a layer. A metal complex's saddle is raised as its reactants are, and any other by the mean of its two sides. There are no hydrogen bonds between unlike species, so NH3 and H2O are hindered too much. In 5678 of our rev-vdW-DF2 calculations of a fragment or a saddle in a layer of another, made after this rule was chosen, the mean rise was 0.52 eV, and 0.80 eV by this rule, whose mean error was 0.50 eV (77% of the rises' mean size). 40% of those layers were of O, CO, Cl or F, and 75% on pure metals. A full layer can jam, since a step's products need their whole size in it, which can give a false lack of growth. Growth can be very sensitive to those sizes: making one residue 7% smaller cut one cycle's a hundredfold, and giving fragments that differ only in H their own sizes, in place of one, moved some onsets by over 200 K, in several functionals alike. The model also assumes that H crowds only H, that bare metal atoms crowd only each other, that a co-reactant's own O, N, halogen, Si, B, Al or Zn species crowd only each other (but for O beside a halide or oxide precursor), and that all the rest crowd each other. In DFT's layers those groups do crowd each other. The assumption stands in for a real layer's defects and for reactions on top of it, so the groups' amounts can add up to more than a real face holds. One further run has a single group."}, "checks_against_measurements": ["This model missed our pass mark against published processes (70% of each outcome right, and temperatures within 50 K, better than guessing their median and 75% in order). So did an earlier version, whose cases guided its changes. It ran at its own doses, on flat faces, and is fitted to no case, but wasn't built blind to any. Growth counted, self-limited or not, at any temperature that the paper tried, unless one foreign solid stayed favoured. The figures are rev-vdW-DF2's. Its new cases are too few for a pass. Of 6 processes that grew the metal, it grew it in 3, but all of those are just old cases with one more dose. In 6 that grew an oxide or a nitride, it grew no metal, but nothing else either. For 7 precursors, its temperatures of decomposition were a mean 219 K from the published ones (42% of the absolute temperature; +162 K with its sign), or 120 K (23%; +40 K) if their carbon can become graphite, against 85 K for guessing their median. Many of the published ones are only upper bounds, and one is disputed. On the old cases, which are no test of the changes, it grew the metal in 19 of the 24 that did (RPBE in 4, and rev-vdW-DF2 in 2 if every adsorbate crowds every other), and wrongly in 3 of the 11 that didn't. It was off by 78 K (16%; +58 K) in 18 lowest reported temperatures of growth, against 47 K for guessing, and by 267 K (50%; +255 K) in 8 of decomposition, or 126 K (24%; +37 K) with graphite, against 86 K. Temperatures outside 50 to 650 °C count as those ends, and without graphite 9 of the 15 precursors didn't decompose below 650 °C. Most of the processes that grew the metal burn the ligands of Ru, Rh or Ir, and none confirms the model's growth from a chloride, or of a silicide or an aluminide.", "The model also missed our pass mark on published processes for Co, Cu, Ni, Pt, W and four nitrides, with no silicide or aluminide among them. They were listed beforehand, but the model was then changed after runs on closely related cycles, and a few weren't calculated. In rev-vdW-DF2 it grew the metal in 13 of 15 that did (7 if every adsorbate crowds every other, and 4 in RPBE), though two of those were only a Cu precursor's own decomposition. The count stayed at 13 until more of nitrogen's steps were added, which made it 14, but that came after these results had been seen, so the gain is no test. It grew the metal in just 2 of 12 more that had been set aside as poorer tests. It grew a conducting nitride in 2 of 10 that did, and only from 450 °C. Of 28 that gave an oxide, another nitride or nothing, it wrongly grew the conductor in 11 (4 with that crowding), and nothing in 14. With O₂ or O₃ as the only co-reactant, all 12 processes of Co, Cu, Ni and W really gave oxides, but it gave the metal in 7. It was off by a mean 122 K (23% of the absolute temperature; +89 K with its sign) in 11 lowest reported temperatures of growth, most of all on the nitrides, against 79 K for guessing their median. In 11 temperatures of decomposition, many only bounds and none on Cu or Ni, it was off by 264 K (51%; +264 K), or 135 K (26%; +84 K) with graphite, against 66 K. Those figures count as 650 °C the 2 that didn't grow below that, and the 7 that didn't decompose (1 with graphite).", "Against the tabulated enthalpies of 26 whole reactions of 12 precursors (halides, carbonyls and RuO₄), for each molecule of precursor, the mean absolute error was 1.57 eV (47% of the mean size) in rev-vdW-DF2, 1.59 (47%) in r²SCAN+rVV10, 1.94 (57%) in optB88-vdW and 1.76 (52%) in RPBE. Every one was too far uphill in every method, so the methods' spread doesn't show this error. VASP repeated three of them in all but RPBE, and was a further 0.05 to 0.36 eV uphill (2% to 13% of the error). In rev-vdW-DF2, 93 differences between them of over 0.3 eV (5.1 on average) were 15% off, and 95% had the right sign. So rev-vdW-DF2 missed our pass mark (0.5 eV and 15%). For 3 that burn two precursors' ligands, the mean absolute error was 5.53 eV (8.9% of the mean size) in rev-vdW-DF2, 4.46 (7.1%) in r²SCAN+rVV10, 5.67 (9.1%) in optB88-vdW and 4.88 (7.8%) in RPBE. So rev-vdW-DF2 missed our pass mark (the same).", "Against 15 barriers of small molecules on Ru, Rh, Ir and NiAl, derived from measurements (three are those of functionals that match molecular beams, one of them RPBE), the mean absolute error was 0.41 eV (46% of the mean size) in rev-vdW-DF2, 0.50 (55%) in r²SCAN+rVV10, 0.35 (39%) in optB88-vdW and 0.16 (18%) in RPBE. On average rev-vdW-DF2 put the 7 from the gas 0.56 eV (77%) too low, the 5 splittings on the surface 0.29 eV (31%) too low and the 3 recombinations 0.28 eV (22%) too high. In rev-vdW-DF2, 29 differences between them of over 0.2 eV (0.87 on average) were 58% off, and 86% had the right sign. So rev-vdW-DF2 missed our pass mark (0.2 eV and 25%, with differences under 50% off and 85% right in sign). RPBE met it. Trends between faces are barely tested. No measured case had a halogen, a precursor or a large ligand, or was on Mo or a silicide.", "Against 9 binding energies of H, O and small molecules on Ru, Rh and Ir, derived from measurements, the mean absolute error was 0.33 eV (29% of the mean size) in rev-vdW-DF2, 0.49 (43%) in r²SCAN+rVV10, 0.33 (29%) in optB88-vdW and 0.29 (25%) in RPBE. In rev-vdW-DF2, all of them were too strong. RPBE's error is mostly that of NH₃ and two alkanes, which it binds too weakly or not at all. In rev-vdW-DF2, 7 differences between them of over 0.2 eV (0.61 on average) were 25% off, and 100% had the right sign. So rev-vdW-DF2 missed our pass mark (0.2 eV and 25%, with differences under 50% off and 85% right in sign). Trends between faces are barely tested. No measured case had a halogen, a precursor or a large ligand, or was on Mo or a compound."], "this_network": {"fragments": 25, "steps": {"with a saddle": 28, "with no saddle on their lowest proposed path": 2, "with an estimated top": 1, "dropped, since a fragment of theirs falls apart by itself": 2, "left out for want of a value": 1}, "layers": 7, "left_out": ["SiCl* + H* → HCl* + Si*"]}, "how_steps_are_given": "Each functional's list is the reaction energy and the barrier (electronic, in eV), and log10 of the rate constant per second at 200, 300 and 400 °C. All are for the bare face, and count from reactants that lie apart, so crowding changes them. A rate is the constant times each reactant's coverage, and a landing's is for one site at its dose's pressure. The bonds and the prefactor are rev-vdW-DF2's, and the prefactor goes with the electronic barrier at 300 °C. The lists of fastest steps rank only scissions, chosen transfers and desorption, and not additions or most other reverse steps, which may be faster.", "cycle": {"simulation": "rev-vdW-DF2's at 400 °C", "outcome": "etching", "route": "A closed route for one unit of film, which doesn't run at any useful rate. It's pieced together from the commonest steps in any of that simulation's cycles, with a preference for taking up a co-reactant and for ordinary by-products.", "net": {"reaction": "TiCl4(g) + 2 SiCl4(g) + 6 H2(g) → TiSi2(s) + 12 HCl(g)", "electronic energy, and free energy at 200, 300 and 400 °C with each gas at 1 bar, in eV": {"rev-vdW-DF2": [9.03, 6.76, 6.29, 5.81], "r²SCAN+rVV10": [9.66, 7.39, 6.91, 6.44], "optB88-vdW": [9.89, 7.62, 7.14, 6.67], "RPBE": [8.6, 6.33, 5.85, 5.38]}, "agreement": "The functionals agree on the sign at 300 °C, where they differ by up to 1.29 eV, or 20% of its mean size.", "by_other_methods": {"about": "Enthalpy at 298 K, partly from measurement. The gases and the solid's free atoms are in each method, in Gaussians, with rev-vdW-DF2's vibrations. The atoms condense by their elements' measured enthalpies of sublimation (CRC Handbook, 2000), and a compound forms from its elements in rev-vdW-DF2. It has no spin–orbit coupling, whose lowering of a heavy atom would put deposition further downhill. No rate or simulation uses it. Against the tabulated enthalpies of 12 reductions of gaseous halides and oxides by H₂, the mean absolute error was 0.46 eV (20% of the mean size) in ωB97M-V, 0.55 (23%) in ωB97M(2) and 0.35 (15%) in CCSD(T). So ωB97M-V missed our pass mark (0.5 eV and 15%). On the 26 reactions by which the slabs' methods were checked, the mean absolute error was 0.72 eV (21% of the mean size) in ωB97M-V, 0.85 (25%) in ωB97M(2) and 0.32 (9.4%) in CCSD(T). On the 3 that burn ligands, the mean absolute error was 1.68 eV (2.7% of the mean size) in ωB97M-V, 1.68 (2.7%) in ωB97M(2) and 0.32 (2.1%) in CCSD(T) (on the 1 that gave a value). No scored case had Rh or Ir.", "enthalpy_at_25_°C_eV": {"CCSD(T)": 8.23, "ωB97M-V": 8.08, "ωB97M(2)": 8.31}}}, "doses": [{"dose": "TiCl4", "sum": "TiCl4(g) + 1/2 Si* → TiCl3* + 1/2 SiCl2*", "steps": [{"step": "TiCl4(g) → TiCl4*", "rev-vdW-DF2": [-3.29, 0.0, 3.8, 3.7, 3.7], "r²SCAN+rVV10": [-3.49, 0.0, 3.8, 3.7, 3.7], "optB88-vdW": [-3.26, 0.0, 3.8, 3.7, 3.7], "RPBE": [-1.53, 0.0, 3.8, 3.7, 3.7]}, {"step": "TiCl4* → TiCl3* + Cl*, with no saddle by assumption", "note": "Many starts of TiCl4* fell apart as they relaxed on the learned potential PET-MAD, so the simulation lets it split and rejoin with no saddle, beside any path that has one. DFT didn't test that.", "reaction_energy_eV": {"rev-vdW-DF2": -1.0, "r²SCAN+rVV10": -1.05, "optB88-vdW": -1.11, "RPBE": -1.45}}, {"step": "Cl* + Si* → SiCl*", "times": "1/2", "rev-vdW-DF2": [1.02, 1.03, 1.0, 3.0, 4.3], "r²SCAN+rVV10": [0.97, 0.98, 1.5, 3.3, 4.6], "optB88-vdW": [1.07, 1.07, 0.5, 2.6, 4.0], "RPBE": [0.91, 0.93, 2.1, 3.8, 5.1], "bonds_at_the_saddle": "Si–Cl 2.11 Å", "log10_prefactor": 12.0}, {"step": "SiCl* + Cl* → SiCl2*", "times": "1/2", "rev-vdW-DF2": [0.21, 0.23, 9.3, 9.7, 10.0], "r²SCAN+rVV10": [0.21, 0.23, 9.2, 9.7, 10.0], "optB88-vdW": [0.27, 0.27, 8.8, 9.3, 9.7], "RPBE": [0.42, 0.43, 7.2, 8.0, 8.5], "bonds_at_the_saddle": "Si–Cl 2.56 Å", "log10_prefactor": 11.7}]}, {"dose": "SiCl4", "sum": "2 SiCl4(g) + 2 Si* → 4 SiCl2*", "steps": [{"step": "SiCl4(g) → SiCl4*", "times": "2", "rev-vdW-DF2": [-0.8, 0.0, 4.8, 4.8, 4.7], "r²SCAN+rVV10": [-0.83, 0.0, 4.8, 4.8, 4.7], "optB88-vdW": [-0.89, 0.0, 4.8, 4.8, 4.7], "RPBE": [0.18, 0.18, -0.6, 0.0, 0.4]}, {"step": "SiCl4* → SiCl3* + Cl*", "times": "2", "rev-vdW-DF2": [-2.53, 0.11, 12.2, 12.4, 12.5], "r²SCAN+rVV10": [-2.41, 0.28, 10.4, 10.9, 11.2], "optB88-vdW": [-2.5, 0.1, 12.3, 12.5, 12.6], "RPBE": [-2.22, 0.2, 11.2, 11.6, 11.8], "bonds_at_the_saddle": "Si–Cl 2.24 Å", "log10_prefactor": 13.3}, {"step": "SiCl3* → SiCl2* + Cl*", "times": "2", "rev-vdW-DF2": [-1.16, 0.05, 12.2, 12.3, 12.4], "r²SCAN+rVV10": [-1.36, 0.1, 11.7, 11.9, 12.1], "optB88-vdW": [-1.16, 0.04, 12.3, 12.4, 12.5], "RPBE": [-1.16, 0.07, 12.0, 12.2, 12.3], "bonds_at_the_saddle": "Si–Cl 2.76 Å", "log10_prefactor": 12.8}, {"step": "Cl* + Si* → SiCl*", "times": "2", "values": "as above"}, {"step": "SiCl* + Cl* → SiCl2*", "times": "2", "values": "as above"}]}, {"dose": "H2", "sum": "TiCl3* + 9/2 SiCl2* + 6 H2(g) → TiSi2(s) + 12 HCl(g) + 5/2 Si*", "steps": [{"step": "TiCl3* → TiCl2* + Cl*", "rev-vdW-DF2": [-0.17, 0.72, 4.7, 6.1, 7.0], "r²SCAN+rVV10": [-0.11, 0.82, 3.7, 5.2, 6.3], "optB88-vdW": [-0.17, 0.77, 4.2, 5.6, 6.6], "RPBE": [-0.16, 0.88, 3.0, 4.7, 5.8], "bonds_at_the_saddle": "Ti–Cl 3.29 Å", "log10_prefactor": 12.4}, {"step": "TiCl2* → TiCl* + Cl*", "rev-vdW-DF2": [0.85, 1.15, 0.5, 2.7, 4.2], "r²SCAN+rVV10": [0.92, 1.27, -0.7, 1.6, 3.3], "optB88-vdW": [0.84, 1.16, 0.4, 2.6, 4.1], "RPBE": [0.79, 1.19, 0.1, 2.3, 3.9], "bonds_at_the_saddle": "Ti–Cl 3.40 Å", "log10_prefactor": 12.8}, {"step": "SiCl2* → SiCl* + Cl*", "times": "9/2", "rev-vdW-DF2": [-0.21, 0.01, 12.2, 12.3, 12.3], "r²SCAN+rVV10": [-0.21, 0.02, 12.1, 12.2, 12.2], "optB88-vdW": [-0.27, 0.01, 12.3, 12.3, 12.4], "RPBE": [-0.42, 0.01, 12.3, 12.3, 12.3], "bonds_at_the_saddle": "Si–Cl 2.56 Å", "log10_prefactor": 12.4}, {"step": "H2(g) → H2*", "times": "6", "rev-vdW-DF2": [-0.39, 0.0, 5.8, 5.7, 5.7], "r²SCAN+rVV10": [-0.43, 0.0, 5.8, 5.7, 5.7], "optB88-vdW": [-0.38, 0.0, 5.8, 5.7, 5.7], "RPBE": [-0.17, 0.0, 5.8, 5.7, 5.7]}, {"step": "SiCl* → Cl* + Si*", "times": "9/2", "rev-vdW-DF2": [-1.02, 0.01, 12.1, 12.1, 12.1], "r²SCAN+rVV10": [-0.97, 0.02, 12.0, 12.0, 12.0], "optB88-vdW": [-1.07, 0.01, 12.1, 12.1, 12.1], "RPBE": [-0.91, 0.02, 12.0, 12.0, 12.1], "bonds_at_the_saddle": "Si–Cl 2.11 Å", "log10_prefactor": 12.2}, {"step": "TiCl* → Ti* + Cl*", "rev-vdW-DF2": [0.63, 0.82, 3.6, 5.2, 6.2], "r²SCAN+rVV10": [0.68, 0.88, 3.0, 4.7, 5.8], "optB88-vdW": [0.6, 0.81, 3.7, 5.2, 6.3], "RPBE": [0.62, 0.87, 3.2, 4.8, 5.9], "bonds_at_the_saddle": "Ti–Cl 5.00 Å", "log10_prefactor": 12.4}, {"step": "H2* → 2 H*", "times": "6", "rev-vdW-DF2": [-0.09, 0.43, 8.0, 8.7, 9.1], "r²SCAN+rVV10": [-0.08, 0.42, 8.2, 8.8, 9.2], "optB88-vdW": [-0.07, 0.51, 7.2, 8.0, 8.5], "RPBE": [-0.02, 0.48, 7.6, 8.3, 8.8], "bonds_at_the_saddle": "H–H 1.12 Å", "log10_prefactor": 12.5}, {"step": "Cl* + H* → HCl(g)", "times": "12", "note": "No minimum was found for HCl*, whose pieces stand for it.", "rev-vdW-DF2": [2.25, 2.25, -8.7, -4.5, -1.7], "r²SCAN+rVV10": [2.33, 2.33, -9.5, -5.2, -2.3], "optB88-vdW": [2.33, 2.33, -9.5, -5.2, -2.2], "RPBE": [1.76, 1.76, -3.4, -0.2, 2.0], "log10_prefactor": 15.3}, {"step": "Ti* → Ti(s)", "reaction_energy_eV": {"rev-vdW-DF2": -0.28, "r²SCAN+rVV10": -0.21, "optB88-vdW": -0.27, "RPBE": -0.27}}, {"step": "1/2 Ti(s) + Si* → 1/2 TiSi2(s)", "times": "2", "reaction_energy_eV": {"rev-vdW-DF2": -0.21, "r²SCAN+rVV10": -0.22, "optB88-vdW": -0.13, "RPBE": -0.18}}]}]}, "competing_reactions": {"fastest_steps_of_each_reactant_and_ligand": {"TiCl4*": [{"step": "TiCl4* → TiCl3* + Cl*, with no saddle by assumption", "values": "as above"}, {"step": "TiCl4* → TiCl3* + Cl*", "rev-vdW-DF2": [-1.0, 0.14, 11.3, 11.6, 11.7], "r²SCAN+rVV10": [-1.05, 0.19, 10.7, 11.1, 11.3], "optB88-vdW": [-1.11, 0.08, 11.8, 12.0, 12.1], "RPBE": [-1.45, 0.0, 13.0, 13.1, 13.1], "bonds_at_the_saddle": "Ti–Cl 3.65 Å", "log10_prefactor": 12.8}, {"step": "TiCl4* + Si* → TiCl3* + SiCl*", "rev-vdW-DF2": [0.02, 0.92, 3.0, 4.7, 5.9], "r²SCAN+rVV10": [-0.09, 1.03, 1.8, 3.8, 5.1], "optB88-vdW": [-0.05, 0.89, 3.3, 5.0, 6.2], "RPBE": [-0.54, 0.73, 5.1, 6.4, 7.4], "bonds_at_the_saddle": "Ti–Cl 3.41 Å, Cl–Si 2.55 Å", "log10_prefactor": 12.8}, {"step": "TiCl4* → TiCl4(g)", "rev-vdW-DF2": [3.29, 3.29, -16.9, -11.0, -6.9], "r²SCAN+rVV10": [3.49, 3.49, -19.1, -12.8, -8.4], "optB88-vdW": [3.26, 3.26, -16.6, -10.7, -6.6], "RPBE": [1.53, 1.53, 1.8, 4.4, 6.3], "log10_prefactor": 17.9}], "SiCl4*": [{"step": "SiCl4* → SiCl3* + Cl*", "values": "as above"}, {"step": "SiCl4* → SiCl4(g)", "rev-vdW-DF2": [0.8, 0.8, 7.9, 9.2, 10.1], "r²SCAN+rVV10": [0.83, 0.83, 7.6, 9.0, 9.9], "optB88-vdW": [0.89, 0.89, 6.9, 8.4, 9.4], "RPBE": [-0.18, 0.0, 13.0, 13.1, 13.1], "log10_prefactor": 16.2}], "H2*": [{"step": "H2* → H2(g)", "rev-vdW-DF2": [0.39, 0.39, 10.4, 10.9, 11.3], "r²SCAN+rVV10": [0.43, 0.43, 9.9, 10.5, 11.0], "optB88-vdW": [0.38, 0.38, 10.4, 11.0, 11.3], "RPBE": [0.17, 0.17, 12.7, 12.8, 12.9], "log10_prefactor": 14.3}, {"step": "H2* → 2 H*", "values": "as above"}, {"step": "H2* + Cl* → Cl* + 2 H*", "note": "No minimum was found for HCl*, whose pieces stand for it.", "rev-vdW-DF2": [-0.09, 1.54, -4.0, -1.3, 0.6], "r²SCAN+rVV10": [-0.08, 1.61, -4.7, -1.9, 0.0], "optB88-vdW": [-0.07, 1.62, -4.9, -2.0, -0.1], "RPBE": [-0.02, 1.58, -4.4, -1.7, 0.3], "bonds_at_the_saddle": "H–H 1.48 Å, H–Cl 1.40 Å", "log10_prefactor": 12.2}]}, "the_precursor_alone": {"about": "One dose and purge of the precursor on the clean face at 400 °C, in rev-vdW-DF2's simulation.", "gases_given_off_less_taken_up_per_nm2": {"TiCl4(g)": -7.8, "TiCl3(g)": 5.0, "SiCl2(g)": 0.12}, "left_on_each_nm2": {"SiCl2*": 3.3, "TiCl3*": 3.0, "Si*": 1.6, "Cl*": 0.064}, "doubt": "For its gases to leave at 400 °C, the model's crowding has to weaken their binding: TiCl3's by at least 1.8 eV. On a real face they may stay, or react in another way.", "one_of_its_routes": "1/2 TiSi2(s) + TiCl4(g) → 1/2 TiSi(s) + TiCl3(g) + 1/2 SiCl2*", "steps": [{"step": "TiCl4(g) → TiCl4*", "values": "as above"}, {"step": "TiCl4* → TiCl3* + Cl*, with no saddle by assumption", "values": "as above"}, {"step": "TiCl3* → TiCl3(g)", "rev-vdW-DF2": [4.41, 4.41, -28.2, -20.2, -14.6], "r²SCAN+rVV10": [4.48, 4.48, -29.0, -20.9, -15.2], "optB88-vdW": [4.41, 4.41, -28.2, -20.2, -14.7], "RPBE": [3.15, 3.15, -14.9, -9.2, -5.3], "log10_prefactor": 18.5}, {"step": "TiSi2(s) → TiSi(s) + Si*", "times": "1/2", "reaction_energy_eV": {"rev-vdW-DF2": -0.51, "r²SCAN+rVV10": -0.6, "optB88-vdW": -0.61, "RPBE": -0.53}}, {"step": "Cl* + Si* → SiCl*", "times": "1/2", "values": "as above"}, {"step": "SiCl* + Cl* → SiCl2*", "times": "1/2", "values": "as above"}]}, "by_thermodynamics": {"about": "Each reactant's most favourable overall reaction by itself or with the film, whatever its rate, among the calculated solids and this network's gases, by rev-vdW-DF2's free energy at 300 °C.", "TiCl4": "none", "SiCl4": {"reaction": "TiSi2(s) + SiCl4(g) → 3 Si(s) + TiCl4(g)", "electronic energy, and free energy at 200, 300 and 400 °C with each gas at 1 bar, in eV": {"rev-vdW-DF2": [-0.27, -0.35, -0.36, -0.38], "r²SCAN+rVV10": [-0.23, -0.3, -0.32, -0.34], "optB88-vdW": [-0.7, -0.78, -0.79, -0.81], "RPBE": [-0.36, -0.43, -0.45, -0.47]}, "agreement": "The functionals agree on the sign at 300 °C, where they differ by up to 0.47 eV, or 98% of its mean size."}, "H2": "none"}, "decomposition_in_the_gas": {"method": "Single points in Gaussian bases in our DFT code, on PBE0-D3(BJ) structures, for the single steps that a search with the learned potential OrbMol-v2 found likeliest. Saddles have transition-state theory's rates, and bonds that break without one a ceiling, from rejoining at every collision. The rates are for 10 Pa of the vapour in 100 Pa of N2, and are forward ones alone, so less is lost where the products rejoin. Surfaces, chains and routes of several steps aren't counted, and can be far faster. Against 5 measured rates of silanes' and aluminium alkyls' eliminations at high pressure, the rates were off by a mean factor of 18.1 in ωB97M-V, 19.8 in PBE0-D3(BJ) and 86.0 in r²SCAN-D4. As free-energy barriers, in ωB97M-V, 8 differences between them of over 0.2 eV (0.68 on average) were 29% off, and 100% had the right sign. So ωB97M-V missed our pass mark (tenfold, with differences under 50% off and 85% right in sign). No transition metal's rate was checked, nor the slowing at low pressure. These rates aren't in the simulation.", "TiCl4": {"fastest_at_400_°C": "TiCl4 → TiCl3 + Cl", "log10 of a ceiling on the calculated channels' forward rate per second at 200, 300 and 400 °C": {"ωB97M-V": [-22.1, -15.8, -11.4], "PBE0-D3(BJ)": [-23.9, -17.2, -12.6], "r²SCAN-D4": [-27.6, -20.2, -15.1], "ωB97M(2)": [-24.8, -17.9, -13.2], "CCSD(T)": [-24.4, -17.6, -13.0]}}, "SiCl4": {"fastest_at_400_°C": "SiCl4 → SiCl3 + Cl", "log10 of a ceiling on the calculated channels' forward rate per second at 200, 300 and 400 °C": {"ωB97M-V": [-33.7, -25.2, -19.3], "PBE0-D3(BJ)": [-31.8, -23.6, -18.0], "r²SCAN-D4": [-31.6, -23.5, -17.9], "ωB97M(2)": [-33.3, -24.9, -19.1], "CCSD(T)": [-32.7, -24.4, -18.6]}}, "H2": {"fastest_at_400_°C": "H2 → 2 H", "log10 of a ceiling on the calculated channels' forward rate per second at 200, 300 and 400 °C": {"ωB97M-V": [-39.8, -31.6, -25.8], "PBE0-D3(BJ)": [-38.0, -30.1, -24.5], "r²SCAN-D4": [-39.4, -31.3, -25.6], "ωB97M(2)": [-39.8, -31.6, -25.8], "CCSD(T)": [-40.2, -31.9, -26.1]}}}}, "simulated_growth": {"about": "Simulated every 25 °C. Growth is the metal's atoms a nm² in the last cycle, and counts from 0.15. It's unlimited, as in chemical vapour deposition, if it's over 30 or if a dose of the precursor by itself still deposits over a quarter as much after 200 to 1,900 s of it, on the shared steps, which lack any traps or routes that this cycle's add. That deposit may then still be changing, by tenfold or more. What one reactant deposits otherwise is named at about that share, and etching is a net loss of the metal. Such rates assume an endless supply of gas. Self-limited growth needn't be saturated, since the cycle may clear the residues that stop a reactant by itself. A window is where growth is self-limited, the metal's share of the deposit is within 9 at.% of the film's, the precursor doesn't go on depositing with its residues, and no foreign solid is named. One is named only if it's favoured at the end of every dose (in unlimited growth, of the precursor's), among the elements and the incomplete set of compounds, nearly all binary, that were calculated. The face also has to hold over one atom a nm² of each of its foreign elements, even if only in whole ligands, so a solid may be favoured within a window too. Of several, the one that gains most for each of its atoms is named, though another may be more stable. Where the cycles swing, and no solid passes that test in all of them, one that passes it in over half of them is named. All four functionals put every checked deposition from a halide, a carbonyl or RuO4 too far uphill, by about half of its enthalpy's mean size, so a lack of growth, or etching, may be false even where they agree.", "doubt": "TiCl3 leaves as fast as its vapour pressure in the model allows at 200 to 225 °C in r²SCAN+rVV10. That rate is an upper bound, and the pressure can be several powers of ten off, so any etching, onset or end of growth there is unsure.", "rev-vdW-DF2": {"outcomes": {"50 to 375 °C": "no growth of TiSi2", "400 to 475 °C": "etching", "500 to 650 °C": "etching; a dose converts or removes nearly all of the main solid within reach, so the amounts may depend on that assumed depth"}, "°C": [100, 150, 200, 250, 300, 350, 400], "Ti in a cycle": [0, 0, 0, 0, 0, -0.011, -0.17], "Si in a cycle": [0, 0, 0.015, 0, 0, -0.023, -0.35], "Ti from the precursor alone": [0, 0, 0, 0, 0, -0.06, "etches all within reach"], "still_changing_in_the_last_cycle": "225 °C", "at_375_°C_where_the_cycles_give_no_growth": {"left_on_each_nm2": {"Si*": 8.1, "TiCl3*": 2.3, "TiCl2*": 0.6, "Cl*": 0.24}}}, "r²SCAN+rVV10": {"outcomes": {"50 to 375 °C": "no growth of TiSi2", "400 to 475 °C": "etching", "500 to 650 °C": "etching; a dose converts or removes nearly all of the main solid within reach, so the amounts may depend on that assumed depth"}, "°C": [100, 150, 200, 250, 300, 350, 400], "Ti in a cycle": [0, 0, 0, 0, 0, -0.02, -0.2], "Si in a cycle": [0.0077, 0.006, 0, 0, 0, -0.033, -0.41], "Ti from the precursor alone": [0, 0, 0, 0, 0, -0.014, "etches all within reach"], "still_changing_in_the_last_cycle": "50 °C", "at_375_°C_where_the_cycles_give_no_growth": {"left_on_each_nm2": {"Si*": 6.8, "TiCl3*": 3.0, "SiCl2*": 0.46, "Cl*": 0.069}}}, "optB88-vdW": {"outcomes": {"50 to 325 °C": "no growth of TiSi2", "350 °C": "no growth of TiSi2; a dose converts or removes nearly all of the main solid within reach, so the amounts may depend on that assumed depth", "375 to 400 °C": "etching; a dose converts or removes nearly all of the main solid within reach, so the amounts may depend on that assumed depth", "425 to 450 °C": "etching", "475 to 650 °C": "etching; a dose converts or removes nearly all of the main solid within reach, so the amounts may depend on that assumed depth"}, "°C": [100, 150, 200, 250, 300, 350, 400], "Ti in a cycle": [0, 0, 0, 0, 0, -0.064, -0.73], "Si in a cycle": [0, 0, 0, 0.028, 0.0061, -0.13, -1.5], "Ti from the precursor alone": [0, 0, 0, 0, 0, -0.11, "etches all within reach"], "still_changing_in_the_last_cycle": "275 °C", "at_350_°C_where_the_cycles_give_no_growth": {"left_on_each_nm2": {"Si*": 13, "TiCl3*": 3.0, "SiCl2*": 0.12, "Cl*": 0.074}}}, "RPBE": {"outcomes": {"50 to 300 °C": "no growth of TiSi2", "325 to 375 °C": "etching", "400 to 650 °C": "etching; a dose converts or removes nearly all of the main solid within reach, so the amounts may depend on that assumed depth"}, "°C": [100, 150, 200, 250, 300, 350, 400], "Ti in a cycle": [0, 0, 0, 0, -0.088, -0.37, -2.9], "Si in a cycle": [0, 0, 0, -0.005, -0.18, -0.73, -5.9], "Ti from the precursor alone": [0, 0, 0, -0.01, "etches all within reach", "etches all within reach", "etches all within reach"], "at_300_°C_where_the_cycles_give_no_growth": {"left_on_each_nm2": {"Si*": 2.8, "TiCl2*": 1.5, "TiCl3*": 1.1, "Cl*": 0.47}}}, "rev-vdW-DF2, if every adsorbate crowds every other": {"50 °C": "no growth of TiSi2, with solid TiCl3 favoured", "75 to 425 °C": "no growth of TiSi2", "450 to 475 °C": "etching", "500 to 650 °C": "etching; a dose converts or removes nearly all of the main solid within reach, so the amounts may depend on that assumed depth"}, "rev-vdW-DF2, if a metal atom can join or leave the film with one halogen, as at a kink": {"50 to 375 °C": "no growth of TiSi2", "400 to 475 °C": "etching", "500 to 650 °C": "etching; a dose converts or removes nearly all of the main solid within reach, so the amounts may depend on that assumed depth"}}, "one_simulated_cycle": {"about": "Cycle 26 of rev-vdW-DF2's simulation at 400 °C, on each nm². Only the largest amounts are given.", "doses": [{"dose": "TiCl4", "gases_given_off_less_taken_up": {"TiCl4(g)": -6.9, "TiCl3(g)": 6.7, "SiCl2(g)": 0.44}, "left_after_its_purge": {"Si*": 4.3, "TiCl3*": 3.0, "SiCl2*": 2.7, "Cl*": 0.1}, "change_in_solids": {"TiSi2(s)": -0.028}}, {"dose": "SiCl4", "gases_given_off_less_taken_up": {"SiCl4(g)": -0.49, "SiCl2(g)": 0.4, "TiCl4(g)": 0.39}, "left_after_its_purge": {"Si*": 4.5, "TiCl3*": 2.7, "SiCl2*": 2.7, "Cl*": 0.51}, "change_in_solids": {"TiSi(s)": -0.092}}, {"dose": "H2", "gases_given_off_less_taken_up": {"HCl(g)": 6.2, "H2(g)": -3.1}, "left_after_its_purge": {"Si*": 7.4, "TiCl3*": 1.9, "TiCl2*": 0.78, "Cl*": 0.44}, "change_in_solids": {"TiSi2(s)": -0.15, "TiSi(s)": 0.1}}]}, "simulated_window_up_to_400_°C": {"rev-vdW-DF2": "none", "r²SCAN+rVV10": "none", "optB88-vdW": "none", "RPBE": "none", "agreement": "No functional has one.", "rev-vdW-DF2, if every adsorbate crowds every other": "none", "rev-vdW-DF2, if the steps whose tops weren't found have no barrier": "none", "rev-vdW-DF2, if a metal atom can join or leave the film with one halogen, as at a kink": "none"}}